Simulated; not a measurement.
{"formula": "SrMg3Pd2", "space_group": "P6/mmm", "property": "relaxed structure and formation energy", "method": {"name": "r²SCAN", "program": "dft", "known_error": "On alloys and other crystals with few anions or none in our tests, it missed measured formation enthalpies by 0.05 eV per atom and volumes by 1.5% on average. Its competing phases and elements may have used any of our builds. Put on one zero, their energies agreed within 0.13 meV per atom in nine of ten, but about one magnetic run in fifty ended in another state."}, "notes": ["A learned potential took the relaxation's first steps, and DFT finished it. No distortion of lower symmetry was looked for, except any that an order of spins or orbitals brings, so the crystal may be unstable against one.", "The hull is built from a list of measured and predicted phases of these elements, in the same method. Most of those were relaxed by a learned potential and then loosely by DFT, which in a few left the potential's cell as it was.", "In our tests the cohesive energies of 22 transition metals missed by 0.4 eV per atom on average, and a compound carries its elements' errors in proportion.", "The states at the Fermi level are averaged over about 0.1 eV.", "A label such as Sr1 counts that element's sites, in the structure's order.", "The formation energy is relative to fcc Sr (ferromagnetic in r²SCAN, unlike the real metal; the moments lower that metal by about 8 meV per Sr atom), hcp Mg and fcc Pd (ferromagnetic in r²SCAN, unlike the real metal; the moments lower that metal by about 10 meV per Pd atom).", "Our list of phases has no other structure of this formula, so none was compared."], "values": {"formation_energy_eV_per_atom": -0.526, "energy_above_hull_meV_per_atom": 10, "cohesive_energy_eV_per_atom": 3.05, "band_gap_eV": 0.0, "states_at_fermi_level_per_eV_per_atom": 0.5, "unenhanced_sommerfeld_coefficient_mJ_per_K2_per_mol_of_atoms": 1.17, "density_g_per_cm3": 4.71, "volume_Å3_per_atom": 21.92, "magnetic_order": "none", "dimensions_of_bonding": 3, "is_polar": false, "nearest_neighbours_Å": {"Mg–Pd": 2.73, "Sr–Pd": 3.22}, "neighbours": {"Sr1": "6 Pd at 3.22 Å and 12 Mg at 3.72 Å", "Sr2": "6 Pd at 3.45 Å and 12 Mg (6 at 3.61 and 6 at 3.67 Å)", "Mg1": "4 Pd at 2.81 Å, 4 Mg at 3.04 Å and 4 Sr at 3.67 Å", "Mg2": "4 Pd at 2.73 Å, 4 Mg (2 at 3.00 and 2 at 3.04 Å) and 4 Sr (2 at 3.61 and 2 at 3.72 Å)", "Pd": "6 Mg (4 at 2.73 and 2 at 2.81 Å), 2 Pd at 3.22 Å and 3 Sr (1 at 3.22 and 2 at 3.45 Å)"}, "lowest_mixture_of_other_formulas": [{"formula": "SrMg2Pd", "space_group": "Cmcm", "share_of_atoms": 0.667, "formation_energy_eV_per_atom": -0.445, "structure_is_from": "the Materials Project"}, {"formula": "MgPd", "space_group": "Pm-3m", "share_of_atoms": 0.333, "formation_energy_eV_per_atom": -0.717, "structure_is_from": "the Materials Project"}], "energy_above_that_mixture_meV_per_atom": 10}, "structure": {"cell": {"a": 10.177, "c": 4.4}, "sites": [["Sr", "1a", 0, 0, 0], ["Sr", "2d", "1/3", "2/3", 0.5], ["Mg", "3f", 0.5, 0, 0], ["Mg", "6k", 0.2945, 0, 0.5], ["Pd", "6l", 0.1826, 0.3652, 0]], "relaxed_in": "r²SCAN", "before_relaxation": {"source": "a calculated one from the Alexandria database", "space_group": "P6/mmm", "cell": {"a": 10.23, "c": 4.423}, "sites": [["Sr", "1a", 0, 0, 0], ["Sr", "2d", "1/3", "2/3", 0.5], ["Mg", "3f", 0.5, 0, 0], ["Mg", "6k", 0.2948, 0, 0.5], ["Pd", "6l", 0.184, 0.368, 0]]}}, "notes_on_the_results": {"notes": ["The relaxed crystal is itself among the listed phases, one from Alexandria.", "No lower state came from starting with parallel or opposed spins."]}, "run_times": {"relaxation_and_ground_state": ["The learned potential PET-MAD, first guess at the structure, which DFT may not use (18 atoms): 13 s on 4 vCPUs (AMD EPYC).", "r²SCAN single point, 3 runs (18 atoms): from 20 s (128 k-points, light settings) to 43 s (54 k-points, spin-polarised) on 4 vCPUs (AMD EPYC), summing to 95 s.", "r²SCAN single point, 8 runs (spin-polarised, light settings): from 12 s (18 atoms, 128 k-points) to 30 s (36 atoms, 4×4×4 k-mesh) on 16 vCPUs (AMD EPYC), summing to 2.8 min.", "r²SCAN relaxation, 2 runs (18 atoms, 4 steps): 16 s (144 k-points) and 21 s (275 k-points) on 16 vCPUs (AMD EPYC).", "r²SCAN single point with band energies (18 atoms, 144 k-points, bands at 88 k-points): 19 s on 16 vCPUs (AMD EPYC).", "Together these used 66 vCPU-minutes."]}}